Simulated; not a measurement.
{"material": "amorphous Zr₆₉W₁₉B₇P₅", "nominal_atomic_percent": {"B": 7.0, "P": 5.0, "W": 19.0, "Zr": 69.0}, "how_its_cells_were_made": "The learned potential PET-MAD-S 1.6 cooled 6 melts of about 100 atoms (starting temperature 4400 to 4500 K) at 120 K/ps, with its pressure corrected to DFT's, to 45% of their starting temperature, and then to 300 K in a few ps. VASP, in r²SCAN at one k-point, without spin, then relaxed each glass's atoms and volume at 0 K. So fast a quench leaves more disorder than a real glass has, and the composition may really crystallise or unmix.", "cell": "Number 6 of 6. One cell's values scatter about the glass's.", "atoms_in_the_cell": {"B": 7, "P": 5, "W": 19, "Zr": 69}, "structure": {"method": "A learned potential's quench, relaxed in r²SCAN by VASP.", "cubic_cell_side_angstrom": 12.628, "positions_angstrom": {"B": [[9.09, 0.51, 11.56], [12.5, 4.87, 10.22], [9.01, 2.16, 12.22], [2.74, 1.49, 2.07], [5.07, 7.94, 10.81], [11.86, 3.9, 4.75], [0.5, 8.51, 11.65]], "P": [[4.98, 7.26, 6.81], [11.24, 0.76, 2.54], [7.03, 11.76, 2.78], [11.3, 8.24, 7.85], [4.06, 7.96, 2.83]], "W": [[11.71, 9.54, 9.95], [5.17, 8.38, 0.51], [8.1, 0.38, 6.49], [2.79, 2.11, 10.48], [2.79, 7.56, 11.49], [1.17, 0.21, 11.35], [12.33, 2.65, 6.72], [10.8, 5.93, 4.12], [10.81, 8.15, 11.93], [11.01, 4.04, 8.64], [9.19, 7.9, 3.52], [4.16, 10.0, 11.61], [5.51, 3.99, 2.61], [10.52, 1.19, 7.82], [3.2, 3.34, 3.1], [2.18, 4.57, 11.13], [11.0, 12.14, 10.1], [9.72, 2.09, 10.13], [3.2, 11.53, 7.04]], "Zr": [[5.02, 3.45, 9.55], [6.47, 6.67, 2.01], [1.0, 9.5, 7.2], [2.35, 6.86, 6.65], [4.18, 4.43, 6.98], [3.9, 9.18, 8.6], [3.09, 5.75, 1.32], [12.12, 10.61, 0.05], [8.01, 5.11, 3.83], [10.83, 10.83, 2.94], [7.75, 2.72, 8.14], [7.95, 4.39, 10.72], [8.49, 10.69, 4.74], [9.71, 3.67, 5.93], [10.27, 3.2, 2.67], [5.33, 1.12, 2.35], [7.61, 3.5, 1.08], [12.08, 5.85, 6.63], [10.82, 4.03, 11.99], [4.04, 12.25, 9.93], [8.25, 12.31, 9.15], [10.56, 10.94, 7.26], [0.27, 6.23, 12.42], [8.83, 0.39, 1.44], [7.81, 1.83, 4.03], [7.74, 7.64, 11.72], [2.71, 1.62, 7.04], [3.03, 0.07, 4.12], [0.12, 4.82, 2.54], [2.18, 9.03, 1.0], [1.27, 2.75, 0.48], [3.87, 9.33, 5.36], [1.56, 4.23, 8.37], [11.28, 1.04, 12.59], [0.6, 2.03, 3.66], [1.72, 4.24, 5.28], [9.04, 9.17, 9.14], [12.61, 2.32, 10.06], [5.66, 12.01, 5.08], [0.69, 12.44, 8.53], [6.86, 5.29, 6.55], [6.72, 7.03, 9.0], [9.62, 6.13, 1.2], [3.79, 6.24, 9.35], [6.43, 9.99, 10.14], [6.74, 1.54, 11.17], [5.31, 5.67, 11.92], [9.29, 10.71, 11.8], [6.69, 10.08, 7.22], [3.32, 12.48, 0.32], [8.21, 9.46, 1.63], [11.82, 8.15, 2.11], [6.61, 8.22, 4.71], [9.23, 7.15, 6.37], [10.21, 6.45, 9.75], [5.42, 2.58, 5.29], [1.29, 9.95, 3.9], [4.27, 2.89, 0.2], [4.72, 10.53, 2.48], [1.51, 7.13, 3.81], [6.35, 11.51, 0.1], [10.52, 0.68, 5.02], [0.69, 7.15, 9.47], [0.49, 12.17, 5.72], [0.95, 12.16, 2.02], [1.69, 10.22, 10.42], [4.49, 5.89, 4.42], [5.58, 0.64, 7.85], [11.42, 8.77, 5.16]]}}, "density": {"method": "The volume that VASP's r²SCAN gave after the learned potential's quench.", "known_error": "Against 31 measured amorphous metals it was 3% high on average, and its root-mean-square error in a change was 9%.", "g_per_cm3": 8.26}, "resistivity": {"method": "Calculated by the Kubo–Greenwood formula, in r²SCAN without spin, by our plane-wave PAW DFT code, at 500 eV on a shifted 3×3×3 mesh. The formula's delta function is broadened to a half-width of 0.1 eV at 1/e of its height. The conductivity is averaged over the axes. The structure is VASP's relaxed one, with no thermal motion, so the temperature enters only by the Fermi function. Spin–orbit coupling, localisation beyond the cell, and a real sample's impurities, voids and surfaces are left out.", "known_error": "It narrowly missed our bar on 93 measured amorphous metals with under 40% of Mn, Fe and Co. It was about 10% low on average, and the root-mean-square error of the logarithm was 26% (32% among films), against 53% for one constant. By a split made afterwards, the 71 that are based on transition metals give 21% against 28%, with 83% of clearly different pairs in the right order, where our bar is 85%. All ten that measure over 300 µΩ cm came out at 0.4 to 0.7 of that. Only one of the 93 held nitrogen, and none was a boride or phosphide of an early transition metal.", "cautions": ["Some of these results are doubtful; see the notes after them."], "at_300_k_microohm_cm": 165.0, "at_other_broadenings_microohm_cm": {"0.05 eV": 176.0, "0.2 eV": 158.0, "0.4 eV": 151.0}, "notes_on_the_results": {"cautions": ["In this cell, the program found no broadening at which the conductivity is level at 300 K.", "Among the checked alloys that were calculated at 100 to 200 µΩ cm, one constant did as well as this method (22%), so a small difference from another such alloy may not be real."]}}, "density_of_states": {"method": "Our sums over the same levels, in r²SCAN without spin, by our plane-wave PAW DFT code, each broadened by exp(−x²/s²) with s = 0.15 eV, and counting both spins.", "known_error": "It wasn't checked against measurements. A measured Sommerfeld coefficient is larger than the bare one, by the electrons' coupling to vibrations and spins.", "at_the_fermi_level_per_ev_and_atom": 0.92}, "run_times": ["r²SCAN ground state and Kubo–Greenwood sums in our DFT code (100 atoms): 331 s on 16 vCPUs (AMD EPYC)."]}